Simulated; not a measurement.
{"material": "amorphous Sb₂₈Ge₁₃Ga₆Te₅₃", "family": "selector and phase-change alloys", "design": {"base": "Te", "second": "Sb", "second_percent": 28, "third": "Ge", "third_percent": 13, "fourth": "Ga", "fourth_percent": 6}, "nominal_atomic_percent": {"Ga": 6.0, "Ge": 13.0, "Sb": 28.0, "Te": 53.0}, "method": "One cell of this glass, which learned potentials quenched from the melt and DFT then relaxed. One cell's values scatter about the glass's. The melts were cooled under a load, which was chosen to bring six trial glasses near their measured densities. So fast a quench leaves more disorder than a real glass has, and the composition may really crystallise or unmix. VASP then calculated the cells in r²SCAN+rVV10 at one k-point, without spin. A cell counts as relaxed if no force is over 0.15 eV/Å. A learned potential proposes how the ions follow a strain or a field, and directions in which it slides are pinned. That can leave one cell's modulus a fifth too high. The moduli are Voigt's averages, an upper bound. Neighbours are counted within 0.4 Å of the sum of their covalent radii but not across four-membered rings, and their means are over the atoms. The mean bond length averages each kind of bond's median. The formation energy is from the elements' crystals and molecules, whose runs had their own cutoff and k-meshes, with no correction. The electrons' responses are plain r²SCAN's. The spectrum is of independent electrons on a finer mesh, with the empty bands raised by HSE06's shift. Tauc's line is fitted where α is 100,000 to 400,000 per cm. The index is at 1550 nm, from that spectrum alone. The index leaves out the defects' absorption, below the Tauc gap or under 0.25 eV in r²SCAN. A nearly gapless cell's index can be a fifth from the others'.", "check_against_measurements": {"summary": "Against measurements on chalcogenide films and glasses, this method's mean error, and its root-mean-square error in a change, were: density 3% low and 4% (32 cases, and 1 with no value); Young's modulus 14% low and 20% (32 cases); index 7% high and 11% (18 cases); dielectric constant κ 4% high and 24% (8 cases, and 2 with no value); Tauc gap 22% low and 29% (27 cases). Over amorphous materials of all sorts, they were 1% high and 2% for 50 bond lengths, and 1% high and 13% for 53 coordination numbers. Between like materials the Tauc gap did no better than predicting no change. There were too few cases to judge dielectric constant κ. No formation energy or thermal conductivity was compared.", "properties": {"density": {"bar": "met", "least_change_taken_as_resolved": "10%"}, "Young's modulus": {"bar": "missed, with an error in a change of 20%, against a bar of 13% and 44% for predicting no change", "least_change_taken_as_resolved": "22%"}, "refractive index": {"bar": "missed, with an error in a change of 11%, against a bar of 3.5% and 22% for predicting no change", "least_change_taken_as_resolved": "13%"}, "mean bond length": {"bar": "missed, with an error in a change of 2.7% among films, against a bar of 2% and 22% for predicting no change", "least_change_taken_as_resolved": "4%"}, "mean coordination number": {"bar": "missed, with an error in a change of 13% (15% among films), against a bar of 10% and 69% for predicting no change", "least_change_taken_as_resolved": "17%"}}, "failed": {"Tauc gap, between like materials": "an error in a change of 29%, against a bar of 9% and 24% for predicting no change"}}, "atoms_in_the_cell": {"Ga": 6, "Ge": 13, "Sb": 28, "Te": 53}, "density_g_per_cm3": 5.711, "youngs_modulus_gpa": 21.976, "mean_coordination": 2.86, "mean_bond_length_angstrom": 2.825, "formation_energy_ev_per_atom": -0.012, "refractive_index": 4.954, "tauc_gap_ev": 0.619, "bulk_modulus_gpa": 18.469, "shear_modulus_gpa": 8.441, "hse06_gap_between_levels_at_gamma_ev": 0.848, "failures": ["It gave no response to a field. Its Born charges missed their sum rule by over 0.1 e an atom, as a stalled run's can, and it is left out."], "structure_from_the_learned_potential": {"cubic_cell_side_angstrom": 14.75, "positions_angstrom": {"Ga": [[0.405, 1.271, 6.667], [1.491, 13.422, 4.923], [8.176, 1.157, 9.31], [6.69, 9.758, 3.645], [2.162, 2.839, 12.392], [12.139, 13.195, 13.526]], "Ge": [[1.258, 4.906, 0.308], [7.687, 4.446, 8.918], [0.027, 0.464, 10.412], [11.958, 13.307, 9.859], [10.534, 4.906, 11.089], [5.905, 9.267, 8.036], [7.882, 10.003, 14.073], [6.481, 12.808, 8.881], [3.201, 9.951, 5.375], [11.221, 1.891, 5.36], [4.807, 1.559, 8.855], [1.342, 12.078, 0.985], [4.995, 13.187, 3.993]], "Sb": [[0.256, 9.523, 1.821], [4.004, 1.623, 5.176], [14.692, 9.016, 13.749], [8.576, 0.325, 12.77], [8.055, 2.619, 3.074], [9.35, 8.261, 9.63], [0.592, 7.668, 6.582], [5.432, 6.355, 1.661], [12.608, 12.798, 6.228], [10.606, 5.766, 5.566], [4.754, 7.981, 12.119], [14.243, 6.823, 3.417], [11.753, 6.785, 8.581], [1.862, 8.605, 9.029], [9.386, 5.208, 2.525], [10.736, 8.103, 1.658], [4.667, 2.003, 0.812], [8.944, 13.688, 4.404], [2.747, 4.649, 7.709], [8.378, 5.429, 14.475], [11.838, 3.811, 1.799], [0.801, 6.231, 10.365], [3.315, 7.209, 5.362], [13.959, 10.074, 10.408], [12.897, 9.384, 7.727], [14.342, 1.406, 14.509], [5.675, 0.037, 12.953], [9.595, 9.761, 5.686]], "Te": [[8.037, 6.082, 11.071], [12.422, 10.291, 0.892], [6.748, 10.084, 10.549], [8.295, 7.335, 7.174], [6.462, 2.662, 10.73], [6.877, 0.283, 7.157], [10.312, 14.414, 6.835], [7.376, 2.456, 0.114], [8.927, 3.295, 5.841], [5.512, 8.795, 0.105], [0.761, 10.906, 5.046], [2.822, 14.391, 2.906], [3.889, 11.102, 7.617], [10.089, 2.999, 9.174], [13.704, 13.43, 0.953], [5.318, 3.75, 6.894], [11.092, 11.888, 3.96], [4.531, 13.907, 10.493], [4.101, 10.679, 11.646], [2.094, 7.194, 12.925], [12.37, 0.488, 11.835], [13.147, 6.254, 0.823], [1.909, 0.361, 13.262], [4.339, 7.184, 9.05], [2.493, 14.456, 7.161], [13.016, 7.226, 11.21], [10.43, 3.73, 13.518], [9.774, 7.933, 13.649], [13.352, 1.768, 8.397], [6.607, 7.182, 4.141], [8.643, 10.325, 1.968], [9.682, 13.143, 14.489], [7.235, 11.325, 5.747], [14.583, 3.957, 12.821], [5.054, 3.567, 3.18], [10.571, 0.965, 2.835], [13.951, 0.017, 4.596], [0.841, 2.715, 1.921], [3.895, 4.199, 13.871], [1.211, 11.46, 13.077], [4.278, 10.709, 3.056], [1.646, 3.256, 5.364], [11.66, 11.203, 11.715], [2.698, 6.941, 2.556], [14.311, 5.242, 7.643], [5.376, 12.4, 14.477], [6.606, 13.758, 1.934], [12.095, 8.319, 4.491], [2.33, 2.604, 9.736], [12.908, 4.249, 4.451], [14.632, 12.733, 9.16], [10.401, 10.886, 8.144], [8.755, 13.556, 10.329]]}}, "structure_relaxed_by_dft": {"cubic_cell_side_angstrom": 14.968, "positions_angstrom": {"Ga": [[0.451, 1.278, 6.771], [1.516, 13.621, 5.091], [8.43, 1.161, 9.409], [6.817, 10.054, 3.673], [2.213, 2.951, 12.614], [12.321, 13.4, 13.632]], "Ge": [[1.309, 4.876, 0.406], [7.941, 4.409, 9.069], [14.964, 0.258, 10.393], [11.97, 13.464, 10.004], [10.689, 5.006, 11.342], [5.889, 9.268, 8.039], [7.761, 9.971, 14.317], [6.666, 13.031, 8.943], [3.294, 10.167, 5.47], [11.484, 1.974, 5.628], [4.984, 1.604, 8.992], [1.29, 12.198, 0.966], [5.1, 13.375, 4.214]], "Sb": [[0.045, 9.664, 1.654], [4.117, 1.698, 5.346], [0.12, 9.307, 13.751], [8.699, 0.361, 12.918], [8.213, 2.621, 3.389], [9.564, 8.285, 9.703], [0.748, 7.839, 6.522], [5.454, 6.613, 1.831], [12.819, 12.933, 6.277], [10.769, 6.17, 5.719], [4.763, 8.096, 12.37], [14.254, 6.794, 3.204], [11.842, 6.703, 8.553], [1.786, 8.739, 9.127], [9.32, 5.111, 2.424], [10.654, 8.305, 1.743], [4.635, 2.039, 0.916], [9.093, 13.994, 4.618], [2.811, 4.682, 7.923], [8.239, 4.932, 14.712], [11.868, 3.842, 1.787], [0.645, 6.316, 10.372], [3.557, 7.446, 5.555], [13.987, 10.083, 10.585], [13.057, 9.299, 7.9], [14.582, 1.388, 14.676], [5.791, 0.071, 13.137], [9.851, 10.012, 5.565]], "Te": [[8.212, 6.204, 11.162], [12.417, 10.279, 0.683], [6.858, 10.268, 10.406], [8.467, 7.552, 7.176], [6.691, 2.64, 10.866], [7.129, 0.44, 7.212], [10.566, 14.612, 7.028], [7.468, 2.094, 0.385], [9.26, 3.543, 6.018], [5.309, 8.983, 0.214], [0.86, 11.083, 5.064], [2.954, 14.668, 3.166], [4.043, 11.271, 7.704], [10.371, 2.984, 9.42], [13.914, 13.593, 0.829], [5.411, 3.918, 7.063], [11.181, 12.173, 3.907], [4.726, 14.118, 10.627], [4.401, 10.84, 11.802], [2.104, 7.301, 13.01], [12.588, 0.462, 11.942], [12.859, 6.341, 0.728], [1.953, 0.447, 13.372], [4.258, 7.346, 9.317], [2.475, 14.655, 7.331], [13.166, 7.3, 11.441], [10.538, 3.663, 13.665], [9.499, 7.752, 14.134], [13.663, 1.841, 8.543], [6.844, 7.47, 4.148], [8.617, 10.671, 1.851], [9.846, 13.405, 14.622], [7.461, 11.523, 5.844], [14.861, 4.05, 13.103], [5.092, 3.605, 3.275], [10.716, 1.033, 3.088], [14.199, 0.015, 4.71], [0.905, 2.634, 1.908], [3.95, 4.273, 14.179], [1.533, 11.67, 13.25], [4.38, 10.956, 3.147], [1.726, 3.313, 5.541], [11.756, 11.364, 11.891], [2.816, 7.168, 2.836], [14.597, 5.455, 7.613], [5.614, 12.745, 14.862], [6.694, 14.044, 2.172], [12.546, 8.54, 4.526], [2.5, 2.623, 9.982], [12.997, 4.369, 4.383], [14.541, 12.798, 9.051], [10.765, 10.996, 8.069], [8.88, 13.752, 10.494]]}}, "run_times": ["melt and quench on a learned NEP in LAMMPS, and an anneal on PET-MAD-S 1.6, 6 runs (100 atoms): 979 to 1,253 s each on 4 vCPUs (AMD EPYC).", "r²SCAN+rVV10 relaxation in VASP, 6 runs (100 atoms): 703 to 1,104 s each on 16 vCPUs (AMD EPYC, Intel Xeon).", "r²SCAN response to a field in VASP, with no result, 3 runs: 97 to 16,607 s each on 16 vCPUs (AMD EPYC, Intel Xeon).", "r²SCAN+rVV10 elastic constants in VASP, 6 runs (100 atoms): 940 to 1,512 s each on 16 vCPUs (AMD EPYC).", "HSE06 levels in VASP, 4 runs (100 atoms): 191 to 266 s each on 16 vCPUs (AMD EPYC, Intel Xeon).", "r²SCAN optical spectrum in VASP, 4 runs (100 atoms): 439 to 749 s each on 16 vCPUs (AMD EPYC, Intel Xeon).", "r²SCAN response to a field in VASP (100 atoms): 4,481 s on 16 vCPUs (Intel Xeon)."]}